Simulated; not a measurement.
{"formula": "Na2In", "space_group": "C222_1", "property": "surface energy and work function", "of": {"face": "(0 0 1)", "terminations": ["half a plane of Na, with Na at 0.49 Å, Na at 0.96 Å and In at 1.43 Å beneath it as cut", "half a plane of Na, with Na at 0.49 Å, Na at 0.96 Å and In at 1.43 Å beneath it as cut"]}, "method": {"name": "r²SCAN on a slab", "program": "dft", "known_error": "In our r²SCAN tests, work functions were 0.2 eV too low on average and up to 0.7 (37 faces of 16 crystals), and five elements' mean surface energies within 21% of measurement; compounds' are untested."}, "notes": ["The surface stress is rough: in our test on one face of a metal, it went from 0.8 to 1.9 N/m with the mesh and the thickness.", "The cut leaves half of one plane on each side, and a face that ends in a whole plane can have very different values.", "The slab's two sides end in the same planes, but their atoms may lie differently, so its energy and stress are their means, and any pair of numbers has one for each.", "The slab is bare and stoichiometric. A learned potential (PET-OMat) chose its cut and starting positions, from which r²SCAN relaxed it, with its middle held. A reconstruction may have been missed, and no other thickness was tried."], "caution": "Some of these results are doubtful; see the notes after them.", "structure": {"cell": {"a": 8.787, "b": 13.744, "c": 11.632}, "sites": [["Na", "4a", 0.0888, 0, 0], ["Na", "4b", 0, 0.5663, 0.25], ["Na", "8c", 0.0887, 0.3622, 0.4171], ["Na", "8c", 0.1989, 0.1988, 0.1688], ["Na", "8c", 0.2256, 0.1223, 0.4577], ["In", "8c", 0.0435, 0.2128, 0.8775], ["In", "8c", 0.1742, 0.0523, 0.724]], "relaxed_in": "r²SCAN", "starting_structure": "a calculated one from the Materials Project", "slab": {"atoms": 48, "thickness_A": 11.6, "surface_cell": {"a": 8.16, "b": 14.86, "gamma": 95.1}}}, "values": {"mean_surface_energy_J_per_m2": 0.39, "work_function_eV": [2.54, 2.53], "mean_tensile_surface_stress_averaged_over_directions_N_per_m": 0.4, "outer_atoms_move_out_from_slab_middle_A": [{"Na": -0.05}, {"Na": -0.05}]}, "ground_state": {"method": "r²SCAN", "program": "dft", "energy_above_hull_meV_per_atom": 0, "magnetic_order": "none"}, "notes_on_the_results": {"notes": ["The atoms of so soft a crystal can stay where the learned potential left them, with forces under the limit, so the outer atoms' moves are unsure.", "The cut breaks 18.2 Na–In (3.27 to 3.66 Å) and 16.6 Na–Na (3.27 to 3.57 Å) bonds per nm², besides 3.3 Na–Na (4.07 Å) contacts, for the two new faces together.", "Another cut of this face gives 0.39 J/m², as the mean of its two sides.", "The remaining notes are on the crystal's structure and ground state.", "Learned potentials relaxed some other structures of this formula and put them higher, and DFT didn't calculate them, so one may still be lower."]}, "run_times": {"this_property": ["The learned potential PET-OMat, first guess at the structure, which DFT may not use (24 atoms): 11 s on 4 vCPUs (AMD EPYC).", "The learned potential PET-OMat, screening and relaxations of candidate slabs, 3 runs (at most 112 atoms): from 62 s (1 face) to 8.0 min (12 faces) on 16 vCPUs (AMD EPYC), summing to 12 min.", "r²SCAN relaxation in a fixed cell, 6 runs (cell with vacuum): from 55 s (48 atoms, 20 k-points, 4 steps) to 3.6 min (48 atoms, 20 k-points, 11 steps) on 16 vCPUs, summing to 12 min.", "r²SCAN single point, 10 runs: from 31 s (24 atoms, 294 k-points) to 2.2 min (24 atoms, 315 k-points) on 16 vCPUs, summing to 13 min.", "Together these used 9.9 vCPU-hours.", "These runs were for 6 cuts of its faces together."]}}